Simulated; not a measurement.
{"series": "Binding of L, with a charge of 0, to give Zn(II) with 1 × L, at a net charge of +2", "what_changes": "the ligand L", "about": "These values are gathered from the members' own records, and the series may have further members that aren't given here. A pair of members is compared in the methods that have both. The methods disagree on it if two put it in opposite orders, each by more than any stated margin, and it's otherwise too close to tell if one is within that margin. Signs are counted likewise. A percentage is null where the mean size is within the margin. Agreement between methods doesn't show that they're right.", "quantities": [{"quantity": "log₁₀ K of binding, with 12 outer waters", "methods_and_checks": ["Single points in def2-TZVPD and SMD water, with any CCSD(T) in a local approximation (DLPNO) and near its basis limit, on B3LYP-D4's structures and vibrations of the lowest forms that a learned potential proposed, at 25 °C. Any CCSD(T) has ωB97M-V's outer waters. All methods share their arrangements, which scatter by about 6 kJ/mol a solute, so small differences between members may be chance. Against 553 binding constants that were measured, or follow from measured constants, ωB97M-V's values with 12 outer waters were 2.5 powers of ten off on average (50% of their mean size), with a mean error of +1.8. The other methods' average misses were: PBE0-D3(BJ) 3.3, r²SCAN-D4 2.9, CCSD(T) 2.5 (on 131). Between like-charged cases that differ only in the ion or the ligand, the 2741 changes were off by 67% of their measured mean size, and 92% of the 1754 of a power of ten or more had the right sign. Within one oxidation state, the 2708 changes were off by 67% of their measured mean size, and 92% of the 1736 of a power of ten or more had the right sign. The check of ωB97M-V, whose marks were 2 powers of ten, 50% and 85%, was missed."], "members": [{"member": "1,2,3-triazole, as C₂H₃N₃", "note": "[Zn(H₂O)₆]²⁺ + C₂H₃N₃ ⇌ [Zn(C₂H₃N₃)(H₂O)₅]²⁺ + H₂O.", "ωB97M-V": 2.3, "PBE0-D3(BJ)": 2.1, "r²SCAN-D4": 1.7, "CCSD(T)": 2.3}, {"member": "1,2,4-triazole, as C₂H₃N₃", "note": "[Zn(H₂O)₆]²⁺ + C₂H₃N₃ ⇌ [Zn(C₂H₃N₃)(H₂O)₅]²⁺ + H₂O.", "ωB97M-V": 3.9, "PBE0-D3(BJ)": 3.3, "r²SCAN-D4": 3.0, "CCSD(T)": 4.0}, {"member": "1,3-diaminopropane, as C₃H₁₀N₂", "note": "[Zn(H₂O)₆]²⁺ + C₃H₁₀N₂ ⇌ [Zn(C₃H₁₀N₂)(H₂O)₄]²⁺ + 2 H₂O.", "ωB97M-V": 8.7, "PBE0-D3(BJ)": 9.5, "r²SCAN-D4": 7.5, "CCSD(T)": 9.2}, {"member": "2,2′-bipyridine, as C₁₀H₈N₂", "note": "[Zn(H₂O)₆]²⁺ + C₁₀H₈N₂ ⇌ [Zn(C₁₀H₈N₂)(H₂O)₄]²⁺ + 2 H₂O.", "ωB97M-V": 8.5, "PBE0-D3(BJ)": 9.8, "r²SCAN-D4": 8.2}, {"member": "3-amino-1,2,4-triazole, as C₂H₄N₄", "note": "[Zn(H₂O)₆]²⁺ + C₂H₄N₄ ⇌ [Zn(C₂H₄N₄)(H₂O)₅]²⁺ + H₂O.", "ωB97M-V": 4.3, "PBE0-D3(BJ)": 3.5, "r²SCAN-D4": 3.2, "CCSD(T)": 4.1}, {"member": "acetonitrile, as C₂H₃N", "note": "[Zn(H₂O)₆]²⁺ + C₂H₃N ⇌ [Zn(C₂H₃N)(H₂O)₅]²⁺ + H₂O.", "ωB97M-V": 1.2, "PBE0-D3(BJ)": 2.0, "r²SCAN-D4": 1.6, "CCSD(T)": 0.7}, {"member": "ammonia, as NH₃", "note": "[Zn(H₂O)₆]²⁺ + NH₃ ⇌ [Zn(NH₃)(H₂O)₅]²⁺ + H₂O.", "ωB97M-V": 5.2, "PBE0-D3(BJ)": 5.4, "r²SCAN-D4": 4.9, "CCSD(T)": 5.3}, {"member": "benzimidazole, as C₇H₆N₂", "note": "[Zn(H₂O)₆]²⁺ + C₇H₆N₂ ⇌ [Zn(C₇H₆N₂)(H₂O)₅]²⁺ + H₂O.", "ωB97M-V": 5.3, "PBE0-D3(BJ)": 5.0, "r²SCAN-D4": 4.8}, {"member": "benzotriazole, as C₆H₅N₃", "note": "[Zn(H₂O)₆]²⁺ + C₆H₅N₃ ⇌ [Zn(C₆H₅N₃)(H₂O)₅]²⁺ + H₂O.", "ωB97M-V": -0.1, "PBE0-D3(BJ)": -0.5, "r²SCAN-D4": -0.6}, {"member": "diethylenetriamine, as C₄H₁₃N₃", "note": "[Zn(H₂O)₆]²⁺ + C₄H₁₃N₃ ⇌ [Zn(C₄H₁₃N₃)(H₂O)₃]²⁺ + 3 H₂O.", "ωB97M-V": 12.7, "PBE0-D3(BJ)": 14.2, "r²SCAN-D4": 10.5, "CCSD(T)": 13.7}, {"member": "ethanolamine, as C₂H₇NO", "note": "[Zn(H₂O)₆]²⁺ + C₂H₇NO ⇌ [Zn(C₂H₇NO)(H₂O)₄]²⁺ + 2 H₂O.", "ωB97M-V": 5.8, "PBE0-D3(BJ)": 5.5, "r²SCAN-D4": 4.8, "CCSD(T)": 6.4}, {"member": "ethylene glycol, as C₂H₆O₂", "note": "[Zn(H₂O)₆]²⁺ + C₂H₆O₂ ⇌ [Zn(C₂H₆O₂)(H₂O)₄]²⁺ + 2 H₂O.", "ωB97M-V": 1.2, "PBE0-D3(BJ)": 2.3, "r²SCAN-D4": 1.6, "CCSD(T)": 1.6}, {"member": "ethylenediamine, as C₂H₈N₂", "note": "[Zn(H₂O)₆]²⁺ + C₂H₈N₂ ⇌ [Zn(C₂H₈N₂)(H₂O)₄]²⁺ + 2 H₂O. Its record lists a doubt.", "ωB97M-V": 10.7, "PBE0-D3(BJ)": 11.4, "r²SCAN-D4": 9.8, "CCSD(T)": 11.3}, {"member": "hydrazine, as N₂H₄", "note": "[Zn(H₂O)₆]²⁺ + N₂H₄ ⇌ [Zn(N₂H₄)(H₂O)₅]²⁺ + H₂O.", "ωB97M-V": 1.2, "PBE0-D3(BJ)": 0.3, "r²SCAN-D4": -0.2, "CCSD(T)": 1.2}, {"member": "hydroxylamine, as NH₂OH", "note": "[Zn(H₂O)₆]²⁺ + NH₂OH ⇌ [Zn(NH₂OH)(H₂O)₅]²⁺ + H₂O. Its record lists a doubt.", "ωB97M-V": 1.6, "PBE0-D3(BJ)": 2.0, "r²SCAN-D4": 1.6, "CCSD(T)": 1.5}, {"member": "imidazole, as C₃H₄N₂", "note": "[Zn(H₂O)₆]²⁺ + C₃H₄N₂ ⇌ [Zn(C₃H₄N₂)(H₂O)₅]²⁺ + H₂O.", "ωB97M-V": 4.3, "PBE0-D3(BJ)": 3.7, "r²SCAN-D4": 3.5, "CCSD(T)": 4.5}, {"member": "methylamine, as CH₅N", "note": "[Zn(H₂O)₆]²⁺ + CH₅N ⇌ [Zn(CH₅N)(H₂O)₅]²⁺ + H₂O.", "ωB97M-V": 4.2, "PBE0-D3(BJ)": 4.1, "r²SCAN-D4": 3.3, "CCSD(T)": 4.5}, {"member": "pyrazole, as C₃H₄N₂", "note": "[Zn(H₂O)₆]²⁺ + C₃H₄N₂ ⇌ [Zn(C₃H₄N₂)(H₂O)₅]²⁺ + H₂O.", "ωB97M-V": 3.7, "PBE0-D3(BJ)": 3.0, "r²SCAN-D4": 3.3, "CCSD(T)": 3.7}, {"member": "pyridine, as C₅H₅N", "note": "[Zn(H₂O)₆]²⁺ + C₅H₅N ⇌ [Zn(C₅H₅N)(H₂O)₅]²⁺ + H₂O.", "ωB97M-V": 3.5, "PBE0-D3(BJ)": 3.8, "r²SCAN-D4": 3.1, "CCSD(T)": 3.6}, {"member": "thiazole, as C₃H₃NS", "note": "[Zn(H₂O)₆]²⁺ + C₃H₃NS ⇌ [Zn(C₃H₃NS)(H₂O)₅]²⁺ + H₂O.", "ωB97M-V": 4.0, "PBE0-D3(BJ)": 3.8, "r²SCAN-D4": 3.1, "CCSD(T)": 3.8}, {"member": "thiourea, as CH₄N₂S", "note": "[Zn(H₂O)₆]²⁺ + CH₄N₂S ⇌ [Zn(CH₄N₂S)(H₂O)₅]²⁺ + H₂O. Its record lists a doubt.", "ωB97M-V": -0.8, "PBE0-D3(BJ)": 0.0, "r²SCAN-D4": -0.8, "CCSD(T)": -1.3}, {"member": "triethanolamine, as C₆H₁₅NO₃", "note": "[Zn(H₂O)₆]²⁺ + C₆H₁₅NO₃ ⇌ [Zn(C₆H₁₅NO₃)(H₂O)₂]²⁺ + 4 H₂O.", "ωB97M-V": 6.8, "PBE0-D3(BJ)": 8.8, "r²SCAN-D4": 6.7}, {"member": "triethylenetetramine, as C₆H₁₈N₄", "note": "[Zn(H₂O)₆]²⁺ + C₆H₁₈N₄ ⇌ [Zn(C₆H₁₈N₄)(H₂O)₂]²⁺ + 4 H₂O.", "ωB97M-V": 16.8, "PBE0-D3(BJ)": 18.4, "r²SCAN-D4": 14.7}, {"member": "urea, as CH₄N₂O", "note": "[Zn(H₂O)₆]²⁺ + CH₄N₂O ⇌ [Zn(CH₄N₂O)(H₂O)₅]²⁺ + H₂O.", "ωB97M-V": 0.4, "PBE0-D3(BJ)": 0.7, "r²SCAN-D4": 0.6, "CCSD(T)": 0.1}], "agreement": {"margin": 0.5, "all methods": {"on_each_member's_sign": {"agree": 20, "disagree": 0, "too_close_to_tell": 4}, "on_each_pair's_order": {"agree": 237, "disagree": 1, "too_close_to_tell": 38}}, "PBE0-D3(BJ) against ωB97M-V": {"on_each_member's_sign": {"agree": 20, "disagree": 0, "too_close_to_tell": 4}, "on_each_pair's_order": {"agree": 239, "disagree": 0, "too_close_to_tell": 37}, "mean_difference": 0.279, "mean_absolute_difference_as_percent_of_the_mean_size": 14.4, "mean_absolute_difference_in_changes_between_members_as_percent_of_their_mean_size": 20.9}, "r²SCAN-D4 against ωB97M-V": {"on_each_member's_sign": {"agree": 21, "disagree": 0, "too_close_to_tell": 3}, "on_each_pair's_order": {"agree": 238, "disagree": 1, "too_close_to_tell": 37}, "mean_difference": -0.646, "mean_absolute_difference_as_percent_of_the_mean_size": 14.9, "mean_absolute_difference_in_changes_between_members_as_percent_of_their_mean_size": 16.6}, "CCSD(T) against ωB97M-V": {"on_each_member's_sign": {"agree": 18, "disagree": 0, "too_close_to_tell": 1}, "on_each_pair's_order": {"agree": 147, "disagree": 0, "too_close_to_tell": 24}, "mean_difference": 0.111, "mean_absolute_difference_as_percent_of_the_mean_size": 7.2, "mean_absolute_difference_in_changes_between_members_as_percent_of_their_mean_size": 11.9}}}, {"quantity": "log₁₀ K of binding, with no outer waters", "methods_and_checks": ["Single points in def2-TZVPD and SMD water, with any CCSD(T) in a local approximation (DLPNO) and near its basis limit, on B3LYP-D4's structures and vibrations of the lowest forms that a learned potential proposed, at 25 °C. Each species' form was chosen by ωB97M-V, allowing for outer waters, and so needn't be its lowest without them, or in another method. Against 553 binding constants that were measured, or follow from measured constants, ωB97M-V's values with no outer waters were 9.3 powers of ten off on average (185% of their mean size), with a mean error of +9.3. The other methods' average misses were: PBE0-D3(BJ) 10.0, r²SCAN-D4 10.1, LC-ωPBE-D3(BJ) 10.4, CCSD(T) 9.1 (on 188). Between like-charged cases that differ only in the ion or the ligand, the 2741 changes were off by 121% of their measured mean size, and 93% of the 1754 of a power of ten or more had the right sign. Within one oxidation state, the 2708 changes were off by 120% of their measured mean size, and 93% of the 1736 of a power of ten or more had the right sign. The check of ωB97M-V, whose marks were 2 powers of ten, 50% and 85%, was missed."], "members": [{"member": "1,2,3-triazole, as C₂H₃N₃", "note": "[Zn(H₂O)₆]²⁺ + C₂H₃N₃ ⇌ [Zn(C₂H₃N₃)(H₂O)₅]²⁺ + H₂O.", "ωB97M-V": 0.1, "PBE0-D3(BJ)": 0.7, "r²SCAN-D4": 0.1, "LC-ωPBE-D3(BJ)": 1.1, "CCSD(T)": 0.1}, {"member": "1,2,4-triazole, as C₂H₃N₃", "note": "[Zn(H₂O)₆]²⁺ + C₂H₃N₃ ⇌ [Zn(C₂H₃N₃)(H₂O)₅]²⁺ + H₂O.", "ωB97M-V": 1.4, "PBE0-D3(BJ)": 1.8, "r²SCAN-D4": 1.1, "LC-ωPBE-D3(BJ)": 2.4, "CCSD(T)": 1.5}, {"member": "1,3-diaminopropane, as C₃H₁₀N₂", "note": "[Zn(H₂O)₆]²⁺ + C₃H₁₀N₂ ⇌ [Zn(C₃H₁₀N₂)(H₂O)₄]²⁺ + 2 H₂O.", "ωB97M-V": 11.0, "PBE0-D3(BJ)": 12.1, "r²SCAN-D4": 10.7, "LC-ωPBE-D3(BJ)": 13.2, "CCSD(T)": 11.5}, {"member": "2,2′-bipyridine, as C₁₀H₈N₂", "note": "[Zn(H₂O)₆]²⁺ + C₁₀H₈N₂ ⇌ [Zn(C₁₀H₈N₂)(H₂O)₄]²⁺ + 2 H₂O.", "ωB97M-V": 9.6, "PBE0-D3(BJ)": 11.0, "r²SCAN-D4": 9.9, "LC-ωPBE-D3(BJ)": 12.0}, {"member": "3-amino-1,2,4-triazole, as C₂H₄N₄", "note": "[Zn(H₂O)₆]²⁺ + C₂H₄N₄ ⇌ [Zn(C₂H₄N₄)(H₂O)₅]²⁺ + H₂O.", "ωB97M-V": 1.9, "PBE0-D3(BJ)": 2.6, "r²SCAN-D4": 1.7, "LC-ωPBE-D3(BJ)": 3.1, "CCSD(T)": 1.7}, {"member": "acetonitrile, as C₂H₃N", "note": "[Zn(H₂O)₆]²⁺ + C₂H₃N ⇌ [Zn(C₂H₃N)(H₂O)₅]²⁺ + H₂O.", "ωB97M-V": -0.6, "PBE0-D3(BJ)": -0.1, "r²SCAN-D4": -0.4, "LC-ωPBE-D3(BJ)": 0.2, "CCSD(T)": -1.0}, {"member": "ammonia, as NH₃", "note": "[Zn(H₂O)₆]²⁺ + NH₃ ⇌ [Zn(NH₃)(H₂O)₅]²⁺ + H₂O.", "ωB97M-V": 5.3, "PBE0-D3(BJ)": 5.9, "r²SCAN-D4": 5.4, "LC-ωPBE-D3(BJ)": 6.2, "CCSD(T)": 5.4}, {"member": "benzimidazole, as C₇H₆N₂", "note": "[Zn(H₂O)₆]²⁺ + C₇H₆N₂ ⇌ [Zn(C₇H₆N₂)(H₂O)₅]²⁺ + H₂O.", "ωB97M-V": 2.3, "PBE0-D3(BJ)": 2.7, "r²SCAN-D4": 2.1, "LC-ωPBE-D3(BJ)": 3.5}, {"member": "benzotriazole, as C₆H₅N₃", "note": "[Zn(H₂O)₆]²⁺ + C₆H₅N₃ ⇌ [Zn(C₆H₅N₃)(H₂O)₅]²⁺ + H₂O.", "ωB97M-V": -0.4, "PBE0-D3(BJ)": 0.1, "r²SCAN-D4": -0.4, "LC-ωPBE-D3(BJ)": 0.7}, {"member": "diethylenetriamine, as C₄H₁₃N₃", "note": "[Zn(H₂O)₆]²⁺ + C₄H₁₃N₃ ⇌ [Zn(C₄H₁₃N₃)(H₂O)₃]²⁺ + 3 H₂O.", "ωB97M-V": 17.6, "PBE0-D3(BJ)": 19.4, "r²SCAN-D4": 17.1, "LC-ωPBE-D3(BJ)": 21.5, "CCSD(T)": 18.7}, {"member": "ethanolamine, as C₂H₇NO", "note": "[Zn(H₂O)₆]²⁺ + C₂H₇NO ⇌ [Zn(C₂H₇NO)(H₂O)₄]²⁺ + 2 H₂O.", "ωB97M-V": 6.6, "PBE0-D3(BJ)": 7.1, "r²SCAN-D4": 6.3, "LC-ωPBE-D3(BJ)": 8.2, "CCSD(T)": 7.2}, {"member": "ethylene glycol, as C₂H₆O₂", "note": "[Zn(H₂O)₆]²⁺ + C₂H₆O₂ ⇌ [Zn(C₂H₆O₂)(H₂O)₄]²⁺ + 2 H₂O.", "ωB97M-V": 0.6, "PBE0-D3(BJ)": 0.4, "r²SCAN-D4": 0.1, "LC-ωPBE-D3(BJ)": 1.3, "CCSD(T)": 1.0}, {"member": "ethylenediamine, as C₂H₈N₂", "note": "[Zn(H₂O)₆]²⁺ + C₂H₈N₂ ⇌ [Zn(C₂H₈N₂)(H₂O)₄]²⁺ + 2 H₂O. Its record lists a doubt.", "ωB97M-V": 11.3, "PBE0-D3(BJ)": 12.4, "r²SCAN-D4": 11.1, "LC-ωPBE-D3(BJ)": 13.6, "CCSD(T)": 11.9}, {"member": "hydrazine, as N₂H₄", "note": "[Zn(H₂O)₆]²⁺ + N₂H₄ ⇌ [Zn(N₂H₄)(H₂O)₅]²⁺ + H₂O.", "ωB97M-V": 3.5, "PBE0-D3(BJ)": 4.5, "r²SCAN-D4": 4.2, "LC-ωPBE-D3(BJ)": 4.3, "CCSD(T)": 3.6}, {"member": "hydroxylamine, as NH₂OH", "note": "[Zn(H₂O)₆]²⁺ + NH₂OH ⇌ [Zn(NH₂OH)(H₂O)₅]²⁺ + H₂O. Its record lists a doubt.", "ωB97M-V": 1.2, "PBE0-D3(BJ)": 1.8, "r²SCAN-D4": 1.4, "LC-ωPBE-D3(BJ)": 1.9, "CCSD(T)": 1.2}, {"member": "imidazole, as C₃H₄N₂", "note": "[Zn(H₂O)₆]²⁺ + C₃H₄N₂ ⇌ [Zn(C₃H₄N₂)(H₂O)₅]²⁺ + H₂O.", "ωB97M-V": 2.8, "PBE0-D3(BJ)": 3.2, "r²SCAN-D4": 2.6, "LC-ωPBE-D3(BJ)": 3.9, "CCSD(T)": 3.0}, {"member": "methylamine, as CH₅N", "note": "[Zn(H₂O)₆]²⁺ + CH₅N ⇌ [Zn(CH₅N)(H₂O)₅]²⁺ + H₂O.", "ωB97M-V": 3.5, "PBE0-D3(BJ)": 4.0, "r²SCAN-D4": 3.5, "LC-ωPBE-D3(BJ)": 4.4, "CCSD(T)": 3.8}, {"member": "pyrazole, as C₃H₄N₂", "note": "[Zn(H₂O)₆]²⁺ + C₃H₄N₂ ⇌ [Zn(C₃H₄N₂)(H₂O)₅]²⁺ + H₂O.", "ωB97M-V": 1.8, "PBE0-D3(BJ)": 2.3, "r²SCAN-D4": 1.6, "LC-ωPBE-D3(BJ)": 2.8, "CCSD(T)": 1.8}, {"member": "pyridine, as C₅H₅N", "note": "[Zn(H₂O)₆]²⁺ + C₅H₅N ⇌ [Zn(C₅H₅N)(H₂O)₅]²⁺ + H₂O.", "ωB97M-V": 1.9, "PBE0-D3(BJ)": 2.3, "r²SCAN-D4": 2.0, "LC-ωPBE-D3(BJ)": 3.0, "CCSD(T)": 2.0}, {"member": "thiazole, as C₃H₃NS", "note": "[Zn(H₂O)₆]²⁺ + C₃H₃NS ⇌ [Zn(C₃H₃NS)(H₂O)₅]²⁺ + H₂O.", "ωB97M-V": 0.9, "PBE0-D3(BJ)": 1.2, "r²SCAN-D4": 0.5, "LC-ωPBE-D3(BJ)": 2.1, "CCSD(T)": 0.8}, {"member": "thiourea, as CH₄N₂S", "note": "[Zn(H₂O)₆]²⁺ + CH₄N₂S ⇌ [Zn(CH₄N₂S)(H₂O)₅]²⁺ + H₂O. Its record lists a doubt.", "ωB97M-V": -0.6, "PBE0-D3(BJ)": 0.5, "r²SCAN-D4": -0.3, "LC-ωPBE-D3(BJ)": 0.8, "CCSD(T)": -1.1}, {"member": "triethanolamine, as C₆H₁₅NO₃", "note": "[Zn(H₂O)₆]²⁺ + C₆H₁₅NO₃ ⇌ [Zn(C₆H₁₅NO₃)(H₂O)₂]²⁺ + 4 H₂O.", "ωB97M-V": 9.7, "PBE0-D3(BJ)": 9.6, "r²SCAN-D4": 8.0, "LC-ωPBE-D3(BJ)": 12.3}, {"member": "triethylenetetramine, as C₆H₁₈N₄", "note": "[Zn(H₂O)₆]²⁺ + C₆H₁₈N₄ ⇌ [Zn(C₆H₁₈N₄)(H₂O)₂]²⁺ + 4 H₂O.", "ωB97M-V": 24.7, "PBE0-D3(BJ)": 26.7, "r²SCAN-D4": 23.7, "LC-ωPBE-D3(BJ)": 29.9}, {"member": "urea, as CH₄N₂O", "note": "[Zn(H₂O)₆]²⁺ + CH₄N₂O ⇌ [Zn(CH₄N₂O)(H₂O)₅]²⁺ + H₂O.", "ωB97M-V": 0.4, "PBE0-D3(BJ)": 0.5, "r²SCAN-D4": 0.4, "LC-ωPBE-D3(BJ)": 0.4, "CCSD(T)": 0.1}], "agreement": {"margin": 0.5, "all methods": {"on_each_member's_sign": {"agree": 17, "disagree": 1, "too_close_to_tell": 6}, "on_each_pair's_order": {"agree": 235, "disagree": 0, "too_close_to_tell": 41}}, "PBE0-D3(BJ) against ωB97M-V": {"on_each_member's_sign": {"agree": 18, "disagree": 0, "too_close_to_tell": 6}, "on_each_pair's_order": {"agree": 242, "disagree": 0, "too_close_to_tell": 34}, "mean_difference": 0.675, "mean_absolute_difference_as_percent_of_the_mean_size": 14.0, "mean_absolute_difference_in_changes_between_members_as_percent_of_their_mean_size": 9.1}, "r²SCAN-D4 against ωB97M-V": {"on_each_member's_sign": {"agree": 17, "disagree": 0, "too_close_to_tell": 7}, "on_each_pair's_order": {"agree": 243, "disagree": 0, "too_close_to_tell": 33}, "mean_difference": -0.171, "mean_absolute_difference_as_percent_of_the_mean_size": 6.6, "mean_absolute_difference_in_changes_between_members_as_percent_of_their_mean_size": 7.6}, "LC-ωPBE-D3(BJ) against ωB97M-V": {"on_each_member's_sign": {"agree": 19, "disagree": 1, "too_close_to_tell": 4}, "on_each_pair's_order": {"agree": 244, "disagree": 0, "too_close_to_tell": 32}, "mean_difference": 1.51, "mean_absolute_difference_as_percent_of_the_mean_size": 30.3, "mean_absolute_difference_in_changes_between_members_as_percent_of_their_mean_size": 17.3}, "CCSD(T) against ωB97M-V": {"on_each_member's_sign": {"agree": 17, "disagree": 0, "too_close_to_tell": 2}, "on_each_pair's_order": {"agree": 151, "disagree": 0, "too_close_to_tell": 20}, "mean_difference": 0.137, "mean_absolute_difference_as_percent_of_the_mean_size": 7.7, "mean_absolute_difference_in_changes_between_members_as_percent_of_their_mean_size": 9.0}}}, {"quantity": "the product's shortest bond from the centre to that ligand, in Å", "methods_and_checks": ["B3LYP-D4 in C-PCM water, with no outer waters. Each species' form was chosen by ωB97M-V, allowing for outer waters, and so needn't be its lowest without them, or in another method."], "members": [{"member": "1,2,3-triazole, as C₂H₃N₃", "note": "In [Zn(C₂H₃N₃)(H₂O)₅]²⁺.", "B3LYP-D4": 2.101}, {"member": "1,2,4-triazole, as C₂H₃N₃", "note": "In [Zn(C₂H₃N₃)(H₂O)₅]²⁺.", "B3LYP-D4": 2.074}, {"member": "1,3-diaminopropane, as C₃H₁₀N₂", "note": "In [Zn(C₃H₁₀N₂)(H₂O)₄]²⁺.", "B3LYP-D4": 2.101}, {"member": "2,2′-bipyridine, as C₁₀H₈N₂", "note": "In [Zn(C₁₀H₈N₂)(H₂O)₄]²⁺.", "B3LYP-D4": 2.105}, {"member": "3-amino-1,2,4-triazole, as C₂H₄N₄", "note": "In [Zn(C₂H₄N₄)(H₂O)₅]²⁺.", "B3LYP-D4": 2.061}, {"member": "acetonitrile, as C₂H₃N", "note": "In [Zn(C₂H₃N)(H₂O)₅]²⁺.", "B3LYP-D4": 2.091}, {"member": "ammonia, as NH₃", "note": "In [Zn(NH₃)(H₂O)₅]²⁺.", "B3LYP-D4": 2.079}, {"member": "benzimidazole, as C₇H₆N₂", "note": "In [Zn(C₇H₆N₂)(H₂O)₅]²⁺.", "B3LYP-D4": 2.053}, {"member": "benzotriazole, as C₆H₅N₃", "note": "In [Zn(C₆H₅N₃)(H₂O)₅]²⁺.", "B3LYP-D4": 2.087}, {"member": "diethylenetriamine, as C₄H₁₃N₃", "note": "In [Zn(C₄H₁₃N₃)(H₂O)₃]²⁺.", "B3LYP-D4": 2.13}, {"member": "ethanolamine, as C₂H₇NO", "note": "In [Zn(C₂H₇NO)(H₂O)₄]²⁺.", "B3LYP-D4": 2.093}, {"member": "ethylene glycol, as C₂H₆O₂", "note": "In [Zn(C₂H₆O₂)(H₂O)₄]²⁺.", "B3LYP-D4": 2.144}, {"member": "ethylenediamine, as C₂H₈N₂", "note": "In [Zn(C₂H₈N₂)(H₂O)₄]²⁺.", "B3LYP-D4": 2.125}, {"member": "hydrazine, as N₂H₄", "note": "In [Zn(N₂H₄)(H₂O)₅]²⁺.", "B3LYP-D4": 2.131}, {"member": "hydroxylamine, as NH₂OH", "note": "In [Zn(NH₂OH)(H₂O)₅]²⁺.", "B3LYP-D4": 2.136}, {"member": "imidazole, as C₃H₄N₂", "note": "In [Zn(C₃H₄N₂)(H₂O)₅]²⁺.", "B3LYP-D4": 2.046}, {"member": "methylamine, as CH₅N", "note": "In [Zn(CH₅N)(H₂O)₅]²⁺.", "B3LYP-D4": 2.086}, {"member": "pyrazole, as C₃H₄N₂", "note": "In [Zn(C₃H₄N₂)(H₂O)₅]²⁺.", "B3LYP-D4": 2.067}, {"member": "pyridine, as C₅H₅N", "note": "In [Zn(C₅H₅N)(H₂O)₅]²⁺.", "B3LYP-D4": 2.086}, {"member": "thiazole, as C₃H₃NS", "note": "In [Zn(C₃H₃NS)(H₂O)₅]²⁺.", "B3LYP-D4": 2.087}, {"member": "thiourea, as CH₄N₂S", "note": "In [Zn(CH₄N₂S)(H₂O)₅]²⁺.", "B3LYP-D4": 2.429}, {"member": "triethanolamine, as C₆H₁₅NO₃", "note": "In [Zn(C₆H₁₅NO₃)(H₂O)₂]²⁺.", "B3LYP-D4": 2.148}, {"member": "triethylenetetramine, as C₆H₁₈N₄", "note": "In [Zn(C₆H₁₈N₄)(H₂O)₂]²⁺.", "B3LYP-D4": 2.122}, {"member": "urea, as CH₄N₂O", "note": "In [Zn(CH₄N₂O)(H₂O)₅]²⁺.", "B3LYP-D4": 2.046}]}]}